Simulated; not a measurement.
{"formula": "Fr3Ni2O4", "space_group": "P2_1/m", "property": "orbital make-up of the electronic states", "method": {"name": "r²SCAN+U (U = 2.4 eV on Ni), with Löwdin's projections of the states", "program": "our DFT code", "known_error": "In our tests on eleven compounds of Cr to Ni, VASP's U, which acts on other orbitals than our DFT code's, gave the d states 1 to 9 points more of the valence edge, in one made the lowest empty state another band's, and moved the d states' centre up by up to 0.4 eV and the anion's p down by up to 0.6 in the five where those were compared, while another choice of orbitals often changes a share by 10 to 60% of itself."}, "notes": ["Our DFT code projects the states on free atoms' orbitals, made orthogonal by Löwdin's method, and our own script averages over energy, so counts and shares are approximate.", "A shell's centre is the mean energy of the middle 80% of its filled states, over all its element's atoms, and its marks are the means around their 10% and 90% points. Its count includes its share of the bonds, so a formally empty shell has one too.", "What a shell has below the lowest energy that is counted, as in the 2s bands of N, O and F, is left out, so its count can be short.", "Energies are from the valence-band top, and states are counted down to −12 eV. A shell may have gaps between its marks, so its centre is a mean and needn't be a level. Weight in a distant band can pull a mark far out, and the centre too.", "The U lowers the filled states of the shell that it acts on and raises the empty ones, so these figures depend on its size.", "The shares of the highest filled and the lowest empty state are means over any states that are degenerate with them. Those within 0.3 eV can differ, since a flatter band nearby can outweigh that state.", "The rest of the states lies in shells that aren't named, such as most elements' outer s, or in no orbital, as between the atoms. Most metals' empty p shells aren't projected on, so their neighbours' counts and shares take in part of that weight.", "The values leave out spin–orbit coupling.", "The remaining notes are on the crystal's structure and ground state.", "Nearly all the compounds of Fr from which the hull is built are copies of like elements' compounds, so a missing competing phase is likelier than usual.", "In our tests on oxides, the gap in r²SCAN with a U missed measured ones by 0.5 eV on average, and was about as often too wide as too narrow.", "r²SCAN+U can choose the wrong magnetic order, or give one to a crystal that really has none.", "With a U, an order of the d orbitals can distort a crystal far more than it really does."], "caution": "The crystal's structure or ground state is in some doubt; see the notes after the results.", "values": {"filled_shells": {"Ni 3d": {"electrons_per_atom": 8.3, "centre_eV": -2.63, "lower_mark_eV": -5.3, "upper_mark_eV": -0.5}, "O 2p": {"electrons_per_atom": 5.1, "centre_eV": -2.81, "lower_mark_eV": -5.4, "upper_mark_eV": -0.8}}, "shares_within_0.3_eV_of_the_valence_band_top_percent": {"Ni 3d": 50, "O 2p": 46, "the rest": 3}, "shares_within_0.3_eV_of_the_conduction_band_bottom_percent": {"Ni 3d": 71, "O 2p": 26, "the rest": 3}, "shares_of_the_highest_filled_state_percent": {"O 2p": 51, "Ni 3d": 46, "the rest": 3}, "shares_of_the_lowest_empty_state_percent": {"Ni 3d": 74, "O 2p": 21, "the rest": 5}, "other_spins_edge_below_the_valence_band_top_eV": 0.03, "other_spins_edge_above_the_conduction_band_bottom_eV": 0.46, "top_and_bottom_have_opposite_spins": false}, "structure": {"cell": {"a": 6.138, "b": 11.054, "c": 6.181, "beta": 116.07}, "sites": [["Fr", "2e", 0.3048, 0.25, 0.6971], ["Fr", "4f", 0.3393, 0.5797, 0.659], ["Ni", "2a", 0, 0, 0], ["Ni", "2e", 0.9649, 0.25, 0.05], ["O", "4f", 0.1467, 0.1189, 0.2394], ["O", "4f", 0.2162, 0.6195, 0.144]], "relaxed_in": "r²SCAN+U (U = 2.4 eV on Ni)", "starting_structure": "a guess, made by putting other elements into another crystal's structure, with its cell estimated from like compounds, by learned potentials and a fit to DFT's volumes"}, "ground_state": {"method": "r²SCAN+U", "program": "our DFT code", "energy_above_hull_meV_per_atom": 13, "magnetic_order": "ferromagnetic", "kind_of_order_is_decided_in_this_method": false}, "notes_on_the_results": {"notes": ["The remaining notes are on the crystal's structure and ground state.", "The crystal's relaxation began in space group Cmcm with 18 atoms in the primitive cell, and didn't keep that symmetry.", "The magnetic order is undecided, since the lowest states are too close to rank with confidence.", "The gap depends on the order: in r²SCAN+U and on the same k-points, another state, with opposed spins and no net moment, has a gap that is 0.06 eV wider.", "The electrons with a U may settle in several states, and this is the lowest that a search found in this cell."]}, "run_times": {"this_property": ["Our DFT code, r²SCAN+U single point with density of states (18 atoms, 108 k-points, 500-point k-mesh for the density of states, spin-polarised): 1.8 min on 16 vCPUs (AMD EPYC)."]}}